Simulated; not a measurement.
{"formula": "Ag2MgSiS4", "space_group": "I-42m", "property": "Raman spectrum", "method": {"name": "harmonic modes at Γ, from force constants, Born charges and Raman tensors by perturbation theory in r²SCAN, with Placzek's formula for a powder's areas at 532 nm and 300 K, off resonance", "program": "The DFT code, with our own scripts for the modes, their symmetries and their areas", "known_error": "In our tests on 40 insulators, half of 110 measured Raman lines were met within 1.4%, and nine in ten within 7%; the line of largest area was the one that is measured strongest in 8 of 10 crystals (whose spectra we took from memory), and no efficiency was set against a measured one."}, "notes": ["Strongest means of largest area. Widths aren't calculated, and a narrow line may stand taller.", "Only a few kinds of bond are examined in naming a mode's motion, so it may also stretch others.", "The remaining notes are on the crystal's structure and ground state.", "r²SCAN puts Cu's and Ag's filled d levels too high, so such a compound's gap is typically 0.6 to 1.1 eV too narrow, and can close."], "caution": "Some of these results are doubtful; see the notes after them.", "structure": {"cell": {"a": 5.467, "c": 11.603}, "sites": [["Ag", "4d", 0, 0.5, 0.25], ["Mg", "2a", 0, 0, 0], ["Si", "2b", 0, 0, 0.5], ["S", "8i", 0.2238, 0.2238, 0.3916]], "relaxed_in": "r²SCAN", "starting_structure": "a calculated one, made by putting other elements into a structure from the Materials Project or the Crystallography Open Database and relaxing it with the learned potential PET-OMat"}, "values": {"lines_allowed_by_symmetry": 14, "strongest_line_cm-1": 67, "strongest_line_percent_of_area": 25, "strongest_line_efficiency_1e-9_per_cm_per_sr": 500, "total_efficiency_1e-9_per_cm_per_sr": 2000, "lines": [{"frequency_cm-1": 50, "symmetry": "E", "area_percent_of_strongest": 30, "kinetic_energy_and_motion": "Ag 72%, S 17%"}, {"frequency_cm-1": 59, "symmetry": "B1", "area_percent_of_strongest": "<1", "kinetic_energy_and_motion": "Ag 91%"}, {"frequency_cm-1": 67, "symmetry": "E", "area_percent_of_strongest": 100, "kinetic_energy_and_motion": "Ag 58%, S 22%"}, {"frequency_cm-1": 149, "symmetry": "B2", "area_percent_of_strongest": 8, "kinetic_energy_and_motion": "Mg 38%, Ag 31%, S 30%"}, {"frequency_cm-1": 173, "symmetry": "B2", "area_percent_of_strongest": 2, "kinetic_energy_and_motion": "S 40%, Si 26%, Mg 19%"}, {"frequency_cm-1": 189, "symmetry": "E", "area_percent_of_strongest": 11, "kinetic_energy_and_motion": "S 75%; stretches Ag–S"}, {"frequency_cm-1": 260, "symmetry": "E", "area_percent_of_strongest": 91, "kinetic_energy_and_motion": "S 79%, Si 15%; bends SiS₄ groups"}, {"frequency_cm-1": 279, "symmetry": "A1", "area_percent_of_strongest": 42, "kinetic_energy_and_motion": "S 100%; bends SiS₄ groups"}, {"frequency_cm-1": 284, "symmetry": "B1", "area_percent_of_strongest": 21, "kinetic_energy_and_motion": "S 91%; bends SiS₄ groups"}, {"frequency_cm-1": 313, "symmetry": "E", "area_percent_of_strongest": "<1", "kinetic_energy_and_motion": "Mg 62%, S 37%; stretches Mg–S"}, {"frequency_cm-1": 343, "symmetry": "B2", "area_percent_of_strongest": "<1", "kinetic_energy_and_motion": "S 63%, Mg 35%; bends SiS₄ groups"}, {"frequency_cm-1": 389, "symmetry": "A1", "area_percent_of_strongest": 94, "kinetic_energy_and_motion": "S 100%; stretches Si–S symmetrically"}, {"frequency_cm-1": 481, "symmetry": "E", "area_percent_of_strongest": "<1", "kinetic_energy_and_motion": "Si 63%, S 37%; stretches Si–S antisymmetrically"}, {"frequency_cm-1": 504, "symmetry": "B2", "area_percent_of_strongest": "<1", "kinetic_energy_and_motion": "Si 65%, S 34%; stretches Si–S antisymmetrically"}], "optical_modes_by_where_symmetry_allows_them": {"Raman": "2A1 + 2B1", "Raman and infrared": "4B2 + 6E", "neither Raman nor infrared": "A2"}, "mean_electronic_permittivity": 5.28}, "ground_state": {"method": "r²SCAN", "program": "dft", "energy_above_hull_meV_per_atom": 29, "magnetic_order": "none"}, "notes_on_the_results": {"notes": ["The line at 389 cm⁻¹ is 94% as strong as the strongest, so a small error could make them change places.", "With a least direct gap of only 2.07 eV in r²SCAN, the Raman strengths are rough, and in our test a gap of 1.2 eV gave ZnO the wrong strongest line. They grow fast as a gap narrows, so any error in the gap shows in them, and a laser of 2.33 eV that is near the real gap, or above it, gives other strengths, by resonance.", "Polar modes are given at their transverse frequencies, with only the Raman area that is scattered within about 15 cm⁻¹ of those. Their longitudinal and oblique waves scatter at other frequencies, up to 543 cm⁻¹, and are left out of the lines, the total and the shares.", "A separate calculation of its harmonic spectrum, by frozen waves, found no imaginary mode at its own wavevectors."]}, "run_times": {"this_property": ["r²SCAN DFPT Γ-point phonons, permittivity and Born charges with their ground state (8 atoms, 75 k-points, further k-points of its own for the field's response): 46 s on 4 vCPUs (Intel Xeon 6975P-C).", "r²SCAN DFPT Raman tensors and χ⁽²⁾ with their ground state (8 atoms, 5×5×5 k-mesh, 6×6×6 k-mesh for the density and further k-points of its own for the field's response): 52 s on 16 vCPUs (AMD EPYC).", "Together these used 17 vCPU-minutes."]}}